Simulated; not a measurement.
{"formula": "CaNi4O8", "space_group": "R-3m", "property": "orbital make-up of the electronic states", "method": {"name": "r²SCAN+U (U = 2.4 eV on Ni), with Löwdin's projections of the states", "program": "our DFT code", "known_error": "In our tests on eleven compounds of Cr to Ni, VASP's U, which acts on other orbitals than our DFT code's, gave the d states 1 to 9 points more of the valence edge, in one made the lowest empty state another band's, and moved the d states' centre up by up to 0.4 eV and the anion's p down by up to 0.6 in the five where those were compared, while another choice of orbitals often changes a share by 10 to 60% of itself."}, "notes": ["Our DFT code projects the states on free atoms' orbitals, made orthogonal by Löwdin's method, and our own script averages over energy, so counts and shares are approximate.", "A shell's centre is the mean energy of the middle 80% of its filled states, over all its element's atoms, and its marks are the means around their 10% and 90% points. Its count includes its share of the bonds, so a formally empty shell has one too.", "What a shell has below the lowest energy that is counted, as in the 2s bands of N, O and F, is left out, so its count can be short.", "Energies are from the valence-band top, and states are counted down to −12 eV. A shell may have gaps between its marks, so its centre is a mean and needn't be a level. Weight in a distant band can pull a mark far out, and the centre too.", "The U lowers the filled states of the shell that it acts on and raises the empty ones, so these figures depend on its size.", "The shares of the highest filled and the lowest empty state are means over any states that are degenerate with them. Those within 0.3 eV can differ, since a flatter band nearby can outweigh that state.", "The rest of the states lies in shells that aren't named, such as most elements' outer s, or in no orbital, as between the atoms. Most metals' empty p shells aren't projected on, so their neighbours' counts and shares take in part of that weight.", "The empty d shell of Ca is projected on for the shares, and not for the counts.", "The d shell of Ca is wide enough to take in part of the neighbours' states, so its weight in the filled states can be too high.", "The remaining notes are on the crystal's structure and ground state.", "In our tests on oxides of divalent Mn or Ni, the gap in r²SCAN with a U was mostly too narrow, by up to 1.8 eV.", "r²SCAN+U can choose the wrong magnetic order, or give one to a crystal that really has none."], "values": {"filled_shells": {"Ni 3d": {"electrons_per_atom": 8.0, "centre_eV": -4.02, "lower_mark_eV": -6.4, "upper_mark_eV": -1.5}, "O 2p": {"electrons_per_atom": 4.9, "centre_eV": -3.72, "lower_mark_eV": -6.4, "upper_mark_eV": -1.5}}, "shares_within_0.3_eV_of_the_valence_band_top_percent": {"O 2p": 62, "Ni 3d": 34, "Ca 3d": 2, "the rest": 3}, "shares_within_0.3_eV_of_the_conduction_band_bottom_percent": {"Ni 3d": 50, "O 2p": 44, "Ca 3d": 1, "the rest": 4}, "shares_of_the_highest_filled_state_percent": {"O 2p": 63, "Ni 3d": 33, "Ca 3d": 2, "the rest": 2}, "shares_of_the_lowest_empty_state_percent": {"Ni 3d": 54, "O 2p": 40, "the rest": 6}}, "structure": {"cell": {"a": 5.662, "c": 16.746}, "sites": [["Ca", "3a", 0, 0, 0], ["Ni", "3b", 0, 0, 0.5], ["Ni", "9d", 0.5, 0, 0.5], ["O", "6c", 0, 0, 0.2233], ["O", "18h", 0.1557, 0.8443, 0.1073]], "relaxed_in": "r²SCAN+U (U = 2.4 eV on Ni)", "starting_structure": "a calculated one from the Materials Project"}, "ground_state": {"method": "r²SCAN+U", "program": "our DFT code", "energy_above_hull_meV_per_atom": 24, "magnetic_order": "antiferromagnetic"}, "run_times": {"this_property": ["Our DFT code, r²SCAN+U single point with density of states, 2 runs (26 atoms, 108 k-points, 726-point k-mesh for the density of states, spin-polarised): 2.6 to 2.8 min each on 16 vCPUs.", "Of these, the runs added for the analysis of the shells used 41 vCPU-minutes.", "Of these, the runs added for the analysis of the band edges used 45 vCPU-minutes."]}}